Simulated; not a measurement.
{"material": "amorphous Al₃₆B₂₉Ba₁₈Y₁₇ oxide", "family": "silicate glasses and oxynitrides", "design": {"base": "Al", "second": "Ba", "second_percent": 18, "third": "B", "third_percent": 29, "fourth": "Y", "fourth_percent": 17, "nitrogen": 0}, "nominal_atomic_percent": {"Al": 14.94, "B": 12.03, "Ba": 7.47, "O": 58.51, "Y": 7.05}, "method": "The learned potential PET-MAD-S 1.6 cooled 6 melts of about 100 atoms (starting temperature 3500 to 4200 K) at 95 to 120 K/ps, with its pressure corrected to DFT's, to 45% of their starting temperature, and then to 300 K in a few ps. r²SCAN+rVV10 then relaxed each glass's atoms and volume at 0 K. Springs kept the hot anions from pairing. So fast a quench leaves more disorder than a real glass has, and the composition may really crystallise or unmix. VASP then calculated the cells in r²SCAN+rVV10 at one k-point, without spin. A cell counts as relaxed if no force is over 0.15 eV/Å. A learned potential proposes how the ions follow a strain or a field, and directions in which it slides are pinned. That can leave one cell's modulus a fifth too high. The moduli are Voigt's averages, an upper bound. Neighbours are counted within 1.32 times the cation's usual distance to its three nearest anions, and their means are over the cations. The mean bond length averages each kind of bond's median. The formation energy is from the elements' crystals and molecules, whose runs had their own cutoff and k-meshes, with no correction. The electrons' responses are plain r²SCAN's. The spectrum is of independent electrons on a finer mesh, with the empty bands raised by HSE06's shift. Tauc's line is fitted where α is 30,000 to 200,000 per cm, and no gap is given where it ends well below the cells' lowest transitions. The index is at 633 nm, from ε∞ in a finite field, with that spectrum's dispersion.", "check_against_measurements": {"summary": "Against measurements on dense films and bulk glasses of oxides and oxynitrides, this method's mean error, and its root-mean-square error in a change, were: density 1% low and 5% (45 cases); Young's modulus 18% low and 21% (29 cases); index 1% high and 3% (34 cases); dielectric constant κ 3% low and 37% (76 cases); Tauc gap 13% low and 23% (31 cases, and 1 with no value). Over amorphous materials of all sorts, they were 1% high and 2% for 50 bond lengths, and 1% high and 13% for 53 coordination numbers. No formation energy or thermal conductivity was compared.", "properties": {"density": {"bar": "met", "least_change_taken_as_resolved": "12%"}, "Young's modulus": {"bar": "missed, with an error in a change of 21% (23% among films), against a bar of 11% and 64% for predicting no change", "least_change_taken_as_resolved": "26%"}, "refractive index": {"bar": "missed, with an error in a change of 4.1% among films, against a bar of 3.5% and 19% for predicting no change", "least_change_taken_as_resolved": "7%"}, "dielectric constant κ": {"bar": "missed, with an error in a change of 37% (45% among films), against a bar of 15% and 90% for predicting no change", "least_change_taken_as_resolved": "57%"}, "Tauc gap": {"bar": "missed, with an error in a change of 23%, against a bar of 9% and 39% for predicting no change", "least_change_taken_as_resolved": "26%"}, "mean bond length": {"bar": "missed, with an error in a change of 2.7% among films, against a bar of 2% and 22% for predicting no change", "least_change_taken_as_resolved": "4%"}, "mean coordination number": {"bar": "missed, with an error in a change of 13% (15% among films), against a bar of 10% and 69% for predicting no change", "least_change_taken_as_resolved": "17%"}}}, "density_g_per_cm3": {"mean": 3.792, "standard_error": 0.044, "cells": 5}, "youngs_modulus_gpa": {"mean": 72.423, "standard_error": 3.672, "cells": 5}, "refractive_index": {"mean": 1.702, "standard_error": 0.007, "cells": 4}, "static_dielectric_constant": {"mean": 9.934, "standard_error": 0.349, "cells": 4}, "tauc_gap_ev": {"mean": 6.013, "standard_error": 0.043, "cells": 4}, "mean_coordination": {"mean": 4.918, "standard_error": 0.057, "cells": 5}, "mean_bond_length_angstrom": {"mean": 2.125, "standard_error": 0.015, "cells": 5}, "formation_energy_ev_per_atom": {"mean": -3.188, "standard_error": 0.004, "cells": 5}, "reuss_lower_bound_on_youngs_modulus_gpa": 65.457, "neighbours": {"Al": {"O": {"number": 4.253, "median_distance_angstrom": 1.774}}, "B": {"O": {"number": 3.033, "median_distance_angstrom": 1.378}}, "Ba": {"O": {"number": 7.816, "median_distance_angstrom": 2.816}}, "O": {"Al": {"number": 1.089, "median_distance_angstrom": 1.774}, "B": {"number": 0.621, "median_distance_angstrom": 1.378}, "Ba": {"number": 1.014, "median_distance_angstrom": 2.816}, "Y": {"number": 0.768, "median_distance_angstrom": 2.315}}, "Y": {"O": {"number": 6.429, "median_distance_angstrom": 2.315}}}, "spectrum": {"note": "Near and below the gap it includes the defect states that so fast a quench leaves.", "photon_energy_ev": [5.0, 5.5, 6.0, 6.5, 7.0, 7.5, 8.0, 8.5, 9.0], "epsilon_2": [0.0, 0.012, 0.049, 0.14, 0.395, 0.878, 1.483, 2.103, 2.561]}, "notes_on_the_results": {"remarks": ["Cell 5 gave no relaxation. The relaxation stalled.", "HSE06's highest filled and lowest empty levels at Γ, which may be a defect's, lie 5.13, 5.02, 5.61, 5.25 eV apart in the cells. It puts the six levels on each side of the gap 1.12 eV further apart, on average, than r²SCAN does.", "Tauc's line is fitted to the cells' mean r²SCAN spectrum of independent electrons, raised by that much, where α is 30,000 to 200,000 cm⁻¹. α first reaches 10,000 cm⁻¹ at 6.10 eV and 100,000 cm⁻¹ at 7.25 eV.", "The cells' own indices are 1.696, 1.707, 1.686, 1.717, and those cells' mean density is 3.813 g/cm³."]}, "run_times": ["melt and quench on the learned potential PET-MAD-S 1.6 (with VASP's single points, to correct its pressure), 6 runs (99 to 101 atoms): 3,677 to 5,063 s each on 4 vCPUs (Intel Xeon).", "r²SCAN+rVV10 relaxation in VASP, 6 runs (99 to 101 atoms): 252 to 1,903 s each on 16 vCPUs (AMD EPYC, Intel Xeon).", "r²SCAN response to a field in VASP, 4 runs (99 to 101 atoms): 826 to 1,698 s each on 16 vCPUs (AMD EPYC, Intel Xeon).", "r²SCAN+rVV10 force constants in VASP, 4 runs (99 to 101 atoms): 407 to 789 s each on 16 vCPUs (AMD EPYC, Intel Xeon).", "r²SCAN+rVV10 elastic constants in VASP, 5 runs (99 to 101 atoms): 430 to 973 s each on 16 vCPUs (AMD EPYC, Intel Xeon).", "HSE06 levels in VASP, 4 runs (99 to 101 atoms): 151 to 278 s each on 16 vCPUs (AMD EPYC, Intel Xeon).", "r²SCAN optical spectrum in VASP, 4 runs (99 to 101 atoms): 369 to 766 s each on 16 vCPUs (AMD EPYC, Intel Xeon)."]}